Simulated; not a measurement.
{"formula": "Sr3Ti5O12", "space_group": "C2/c", "property": "orbital make-up of the electronic states", "method": {"name": "r²SCAN+U (U = 1.4 eV on Ti), with Löwdin's projections of the states", "program": "our DFT code", "known_error": "In our tests on eleven compounds of Cr to Ni, VASP's U, which acts on other orbitals than our DFT code's, gave the d states 1 to 9 points more of the valence edge, in one made the lowest empty state another band's, and moved the d states' centre up by up to 0.4 eV and the anion's p down by up to 0.6 in the five where those were compared, while another choice of orbitals often changes a share by 10 to 60% of itself."}, "notes": ["Our DFT code projects the states on free atoms' orbitals, made orthogonal by Löwdin's method, and our own script averages over energy, so counts and shares are approximate.", "A shell's centre is the mean energy of the middle 80% of its filled states, over all its element's atoms, and its marks are the means around their 10% and 90% points. Its count includes its share of the bonds, so a formally empty shell has one too.", "What a shell has below the lowest energy that is counted, as in the 2s bands of N, O and F, is left out, so its count can be short.", "Energies are from the valence-band top, and states are counted down to −12 eV. A shell may have gaps between its marks, so its centre is a mean and needn't be a level. Weight in a distant band can pull a mark far out, and the centre too.", "The U lowers the filled states of the shell that it acts on and raises the empty ones, so these figures depend on its size.", "The shares of the highest filled and the lowest empty state are means over any states that are degenerate with them. Those within 0.3 eV can differ, since a flatter band nearby can outweigh that state.", "The rest of the states lies in shells that aren't named, such as most elements' outer s, or in no orbital, as between the atoms. Most metals' empty p shells aren't projected on, so their neighbours' counts and shares take in part of that weight.", "The empty d shell of Sr is projected on for the shares, and not for the counts.", "The d shell of Sr is wide enough to take in part of the neighbours' states, so its weight in the filled states can be too high.", "The remaining notes are on the crystal's structure and ground state.", "r²SCAN+U can choose the wrong magnetic order, or give one to a crystal that really has none.", "A U can give moments to a compound with one d electron that really has none, as it does the metal SrVO₃, and VO₂, whose ions really pair.", "With a U, an order of the d orbitals can distort a crystal far more than it really does."], "caution": "The crystal's structure or ground state is in some doubt; see the notes after the results.", "values": {"filled_shells": {"Ti 3d": {"electrons_per_atom": 2.0, "centre_eV": -4.57, "lower_mark_eV": -5.9, "upper_mark_eV": -0.2}, "O 2p": {"electrons_per_atom": 5.0, "centre_eV": -4.54, "lower_mark_eV": -5.8, "upper_mark_eV": -3.3}}, "shares_within_0.3_eV_of_the_valence_band_top_percent": {"Ti 3d": 86, "O 2p": 12, "Sr 4d": 1, "the rest": 2}, "shares_within_0.3_eV_of_the_conduction_band_bottom_percent": {"Ti 3d": 88, "O 2p": 6, "Sr 4d": 5, "the rest": 2}, "shares_of_the_highest_filled_state_percent": {"Ti 3d": 86, "O 2p": 13, "the rest": 2}, "shares_of_the_lowest_empty_state_percent": {"Ti 3d": 93, "O 2p": 3, "Sr 4d": 2, "the rest": 2}}, "structure": {"cell": {"a": 12.89, "b": 18.274, "c": 11.15, "beta": 125.16}, "sites": [["Sr", "4e", 0, 0.1251, 0.25], ["Sr", "4e", 0, 0.6257, 0.25], ["Sr", "8f", 0.0619, 0.3129, 0.1245], ["Sr", "8f", 0.1862, 0.0627, 0.8742], ["Ti", "4a", 0, 0, 0], ["Ti", "4b", 0, 0.5, 0], ["Ti", "4c", 0.25, 0.25, 0], ["Ti", "4d", 0.25, 0.25, 0.5], ["Ti", "8f", 0.0639, 0.1877, 0.6249], ["Ti", "8f", 0.1877, 0.4384, 0.3736], ["Ti", "8f", 0.2494, 0.1258, 0.2487], ["O", "8f", 0.0098, 0.094, 0.613], ["O", "8f", 0.0561, 0.2552, 0.916], ["O", "8f", 0.0892, 0.4009, 0.605], ["O", "8f", 0.0981, 0.21, 0.4883], ["O", "8f", 0.1105, 0.4939, 0.9166], ["O", "8f", 0.1356, 0.0519, 0.1979], ["O", "8f", 0.1361, 0.4443, 0.1809], ["O", "8f", 0.1428, 0.0408, 0.4911], ["O", "8f", 0.1467, 0.3449, 0.3856], ["O", "8f", 0.1858, 0.1985, 0.3002], ["O", "8f", 0.205, 0.192, 0.8129], ["O", "8f", 0.2343, 0.3459, 0.8996]], "relaxed_in": "r²SCAN+U (U = 1.4 eV on Ti)", "starting_structure": "a calculated one from the Alexandria database"}, "ground_state": {"method": "r²SCAN+U", "program": "our DFT code", "energy_above_hull_meV_per_atom": 31, "magnetic_order": "antiferromagnetic", "kind_of_order_is_decided_in_this_method": false}, "notes_on_the_results": {"notes": ["The remaining notes are on the crystal's structure and ground state.", "The crystal's structure is within 0.1 Å of space group Ia-3d.", "The crystal's relaxation began in space group Ia-3d with 80 atoms in the primitive cell, and didn't keep that symmetry.", "The magnetic order is undecided, since the lowest states are too close to rank with confidence.", "The electrons with a U may settle in several states, and this is the lowest that a search found in this cell."]}, "run_times": {"this_property": ["Our DFT code, r²SCAN+U single point with density of states, 2 runs (80 atoms, 3×3×3 k-mesh, 6×6×6 k-mesh for the density of states, spin-polarised): 36 to 39 min each on 16 vCPUs (Intel Xeon).", "Of these, the runs added for the analysis of the shells (methods run: r²SCAN+U) used 9.6 vCPU-hours.", "Of these, the runs added for the analysis of the band edges (methods run: r²SCAN+U) used 10 vCPU-hours.", "A calculation may also rest on runs that weren't added for it."]}}